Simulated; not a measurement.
{"formula": "C6H9Cl3N2O5Sn", "space_group": "P-1", "property": "effective masses", "method": {"name": "r²SCAN+rVV10 without spin–orbit coupling or phonons, as the bare bands' conductivity masses, averaged over each edge's carriers at 300 K", "program": "The DFT code and BoltzTraP2 26.3.1"}, "notes": ["A carrier's mass is the harmonic mean over directions.", "The distance to the next band is the least at one k-point, among the states within 0.1 eV of the edge.", "A density-of-states mass gives the effective density of states at 300 K, and can lie under the conductivity mass where a band isn't parabolic.", "Values are capped at 50 mₑ. A heavier mass is only rough, and the interpolation's noise can make it far too light.", "Coordinates of k are in the reciprocal axes of the conventional cell.", "The remaining notes are on the crystal's structure and ground state.", "In a crystal of molecules, the gap in r²SCAN+rVV10 was typically 35 to 45% narrower than by G₀W₀ in our tests."], "structure": {"cell": {"a": 7.348, "b": 7.945, "c": 11.236, "alpha": 81.25, "beta": 83.23, "gamma": 86.16}, "sites": [["N", "2i", 0.1964, 0.3231, 0.426], ["N", "2i", 0.2364, 0.5768, 0.3356], ["H", "2i", 0.0467, 0.4009, 0.1744], ["H", "2i", 0.1421, 0.2139, 0.8569], ["H", "2i", 0.2028, 0.2255, 0.2087], ["H", "2i", 0.1767, 0.1964, 0.4405], ["H", "2i", 0.2581, 0.6741, 0.2659], ["H", "2i", 0.2272, 0.3637, 0.6074], ["H", "2i", 0.2797, 0.6931, 0.4903], ["H", "2i", 0.2849, 0.4219, 0.1311], ["H", "2i", 0.3707, 0.2196, 0.8542], ["Sn", "2i", 0.3035, 0.9301, 0.7729], ["C", "2i", 0.1587, 0.8039, 0.0183], ["C", "2i", 0.1834, 0.3634, 0.2011], ["C", "2i", 0.2043, 0.4197, 0.3176], ["C", "2i", 0.226, 0.4184, 0.5138], ["C", "2i", 0.2516, 0.5795, 0.4561], ["C", "2i", 0.3694, 0.8033, 0.0196], ["O", "2i", 0.0665, 0.745, 0.1121], ["O", "2i", 0.0967, 0.8681, 0.9187], ["O", "2i", 0.2665, 0.1813, 0.8163], ["O", "2i", 0.4345, 0.7405, 0.1134], ["O", "2i", 0.4603, 0.871, 0.9221], ["Cl", "2i", 0.0732, 0.0043, 0.6387], ["Cl", "2i", 0.3396, 0.6359, 0.7448], ["Cl", "2i", 0.431, 0.9728, 0.3529]], "relaxed_in": "r²SCAN+rVV10", "starting_structure": "a measured one from the Crystallography Open Database"}, "values": {"electron_mass_mₑ": 3.3, "electron_masses_by_direction_mₑ": {"at 14° from a": 1.8, "at 14° from the normal to the ac plane": 4.2, "at 16° from c": 9.5}, "electron_density_of_states_mass_mₑ": 2.6, "effective_density_of_conduction_states_at_300_K_per_cm3": 1e+20, "conduction_bottom_at": "Γ", "distance_to_the_next_conduction_band_eV": 0.04, "hole_mass_mₑ": "over 50", "hole_masses_by_direction_mₑ": {"along a": 32, "at 10° from c": "over 50", "at 5° from the normal to the ac plane": "over 50"}, "hole_density_of_states_mass_mₑ": 16, "effective_density_of_valence_states_at_300_K_per_cm3": 1.6e+21, "valence_top_at": "zone-boundary point k = (0, 0.5, 0)", "distance_to_the_next_valence_band_eV": 0.27}, "ground_state": {"method": "r²SCAN+rVV10", "program": "dft", "energy_above_hull_meV_per_atom": 133, "magnetic_order": "none"}, "notes_on_the_results": {"notes": ["The valence band comes within 0.02 eV of its top at Γ too.", "Holes, whose edge lies at the zone-boundary point k = (0, 0.5, 0): 31.8 mₑ along a, 690 at 10° from c and 1800 at 5° from the normal to the ac plane, with a harmonic mean of 90. Their band comes within 0.02 eV of that edge at Γ, where the gap counts as direct. Their density-of-states mass, with all bands and valleys, is 15.7 mₑ. At the edge's own wavevector, the next band lies 0.34 eV lower. Among the states within 0.1 eV of the edge, that vertical distance falls to about 0.27 eV."], "on_the_method": {"known_error": "We have no test on crystals of molecules or on bands as narrow as its electrons' and holes', whose masses depend strongly on the functional, and whose real carriers often hop as small polarons."}}, "run_times": {"this_property": ["r²SCAN+rVV10 single point with band energies, 5 runs (52 atoms, 18 k-points): from 25 s (bands at 213 k-points) to 1.9 min (bands at 320 k-points) on 16 vCPUs, summing to 4.8 min.", "BoltzTraP2, band interpolation and Boltzmann transport (52 atoms, 6 bands, 317 irreducible k-points): 5 s on 4 vCPUs (AMD EPYC).", "Together these used 77 vCPU-minutes."]}}